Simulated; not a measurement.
{"formula": "Cu2Ga2Te3Se", "space_group": "C2", "property": "band gap's change with temperature", "method": {"name": "the non-adiabatic theory of Allen, Heine and Cardona, with r²SCAN's electrons and harmonic phonons from displaced atoms in a supercell, and a learned potential's thermal expansion", "program": "VASP 6.6.1, with our DFT code for the Born charges, the electronic permittivity and the expansion's effect on the gap; UPET 0.3.1 for the learned potentials; phonopy 4.13.0 to test the phonons; and our own scripts for the force constants, the longest polar waves, Fröhlich's estimate and the expansion", "known_error": "In our tests on tetrahedral group IV, III–V and II–VI semiconductors, 12 slopes near 300 K were typically 12% off measurement, mostly too gentle, and 15 zero-point shifts 40% off (most against the values in Miglio et al., arXiv:2011.12765), mostly too large in size, but other crystals may err far more: in LiH the method missed nearly all of the gap's measured fall from 0 to 300 K."}, "notes": ["Each shift, and each change of the cell, is from the static crystal, whose atoms are at rest. A band edge's shift is positive upward in energy. The edges' wave vectors are the ground state's, and a real or warm crystal may order its valleys otherwise. Excitons, spin–orbit coupling and the phonons' anharmonicity are left out.", "The thermal expansion is by the quasi-harmonic approximation to first order, in the learned potential PET-OMAD, on a structure that the potential relaxed and DFT didn't. Its strains are put on the cell that is given, and DFT gives their effect on the gap.", "Such potentials' expansions are typically 10 to 20% off measurement, and sometimes far more, and they often err on which axis expands more.", "The phonons were calculated in one supercell, of 64 atoms and with one wave vector for its electrons, and interpolated to a mesh of 16×16×16, with a correction for longer polar waves.", "With Te, spin–orbit coupling can change an edge and its shift.", "The vibrations are calculated without rVV10, in the cell that was relaxed with it.", "The real gap of some compounds of Cu widens with warming. If this is such a crystal, even the slope's sign may be wrong. After our tests, and with our DFT code, this method gave PbTe +0.03 meV/K in all and −0.08 at a fixed lattice, against a measured +0.3 to +0.5 (quoted in arXiv:1809.02643).", "Fröhlich's binding, αħω, is what the field of the polar phonons alone would give a carrier at its band edge, and is only for comparison. Its mass is the square of the mean of √m over directions and over the edge's bands, a polar phonon's energy from the edge.", "The gap at 300 K is the ground state's gap without spin–orbit coupling plus the shift, so it has that gap's error.", "The remaining notes are on the crystal's structure and ground state.", "r²SCAN+rVV10 puts Cu's and Ag's filled d levels too high, so such a compound's gap is typically 0.6 to 1.1 eV too narrow, and can close.", "With spin–orbit coupling a gap in r²SCAN+rVV10 is usually too narrow, so it needn't be nearer the real one than the gap without."], "structure": {"cell": {"a": 13.085, "b": 5.904, "c": 5.892, "beta": 116.36}, "sites": [["Cu", "4c", 0.1189, 0, 0.8558], ["Ga", "4c", 0.1216, 0.4752, 0.3824], ["Te", "2a", 0, 0.7449, 0], ["Te", "4c", 0.2497, 0.736, 0.7633], ["Se", "2b", 0, 0.2322, 0.5]], "relaxed_in": "r²SCAN+rVV10", "starting_structure": "a calculated one from the Open Quantum Materials Database"}, "values": {"slope_at_300_K_meV_per_K": -0.26, "zero_point_shift_meV": -39, "shift_at_300_K_meV": -92, "change_from_0_to_300_K_meV": -53, "band_gap_at_300_K_in_r²SCAN+rVV10_eV": 0.6, "by_vibrations_at_a_fixed_lattice": {"slope_at_300_K_meV_per_K": -0.13, "zero_point_shift_meV": -18, "shift_at_300_K_meV": -47}, "by_thermal_expansion": {"slope_at_300_K_meV_per_K": -0.13, "zero_point_shift_meV": -20, "shift_at_300_K_meV": -44}, "valence_edge_at_a_fixed_lattice": {"at": "Γ", "slope_at_300_K_meV_per_K": -0.03, "zero_point_shift_meV": 4, "shift_at_300_K_meV": -4}, "conduction_edge_at_a_fixed_lattice": {"at": "Γ", "slope_at_300_K_meV_per_K": -0.16, "zero_point_shift_meV": -14, "shift_at_300_K_meV": -52}, "frohlich_coupling": {"hole": 0.18, "electron": 0.087}, "frohlich_binding_meV": {"hole": 5, "electron": 2}, "frohlich_mass_m_e": {"hole": 0.35, "electron": 0.081}, "mean_electronic_permittivity": 11.2, "mean_static_permittivity": 13.1, "mean_polar_phonon_meV": 26, "mean_phonon_meV": 17, "rms_displacement_along_one_axis_pm": {"Cu": {"0 K": 5.1, "300 K": 12.3}, "Ga": {"0 K": 4.5, "300 K": 10.3}, "Se": {"0 K": 4.2, "300 K": 9.7}, "Te": {"0 K": 3.8, "300 K": 9.7}}, "volume_change_in_a_learned_potential_percent": {"0 K": 0.43, "300 K": 0.91}, "axes_change_at_300_K_in_a_learned_potential_percent": {"a": 0.18, "b": 0.32, "c": 0.49}}, "ground_state": {"method": "r²SCAN+rVV10", "program": "our DFT code", "energy_above_hull_meV_per_atom": 12, "band_gap_eV": 0.69, "band_gap_with_spin_orbit_eV": 0.56, "magnetic_order": "none"}, "notes_on_the_results": {"notes": ["A second learned potential, PET-MAD, gives its own expansion, likewise of a structure that it relaxed, which moves the gap by −19 meV at 0 K and −46 meV at 300 K, with a slope of −0.135 meV/K.", "Halving that mesh moves the shifts at 0 and 300 K by 4 and 1 meV, and the slope by 0.01 meV/K.", "In VASP's runs for the vibrations, the gap between the wave vectors of the ground state's edges is 0.71 eV before any shift."]}, "run_times": {"this_property": ["Our DFT code, r²SCAN single point (8 atoms, 200 k-points): 26 s on 4 vCPUs (AMD EPYC).", "Our DFT code, r²SCAN DFPT permittivity and Born charges with their ground state (8 atoms, 200 k-points, further k-points of its own for the field's response): 2.8 min on 16 vCPUs (AMD EPYC).", "The learned potential PET-OMAD, relaxation, and quasi-harmonic phonons in supercells (8-atom unit cell): 74 s on 4 vCPUs (AMD EPYC).", "Our DFT code, r²SCAN+rVV10 single point, 7 runs (8 atoms, 200 k-points): 22 to 25 s each on 4 vCPUs (AMD EPYC), summing to 2.7 min.", "Our DFT code, r²SCAN+rVV10 single point with band energies, 7 runs (8 atoms): from 10 s to 15 s (both of those: 135 k-points, bands at 49 k-points) on 16 vCPUs (AMD EPYC), summing to 85 s.", "The learned potential PET-MAD, relaxation, and quasi-harmonic phonons in supercells (8-atom unit cell): 98 s on 4 vCPUs (AMD EPYC).", "Our DFT code, r²SCAN+rVV10 single point with band energies, 2 runs (8 atoms, 135 k-points): 21 s (bands at 17 k-points) and 23 s (bands at 25 k-points) on 4 vCPUs (AMD EPYC)."]}}